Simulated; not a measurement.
{"formula": "Ba3Zn2Sn2", "space_group": "C2/m", "property": "electric field gradients and quadrupole couplings", "method": {"name": "r²SCAN", "program": "dft", "known_error": "In our tests on 74 crystals, 83 quadrupole couplings of various elements lay typically 10% from the measured ones, and within 25% four times in five, though small ones can be far off."}, "notes": ["The gradients are for atoms at rest. Vzz is the tensor's principal value of largest size. A coupling is the size of eQVzz/h, for the isotope's tabulated quadrupole moment Q (Stone, IAEA, INDC(NDS)-0833, 2021). A site's number counts its element's sites in the structure's order.", "Spin–orbit coupling is left out, which can move the gradients at and beside Sn. In our tests it moved some heavy elements' by next to nothing, and Bi's in Bi₂Se₃ by over half."], "caution": "Some of these results are doubtful; see the notes after them.", "values": {"sites": {"Ba1": {"Vzz_1e21_V_per_m2": -6.1, "asymmetry": 0.01, "isotope": "137Ba", "quadrupole_coupling_size_MHz": 34.8, "highest_NQR_line_MHz": 17.4}, "Ba2": {"Vzz_1e21_V_per_m2": -2.37, "asymmetry": 0.62, "isotope": "137Ba", "quadrupole_coupling_size_MHz": 13.5, "highest_NQR_line_MHz": 7.19}, "Zn": {"Vzz_1e21_V_per_m2": 10.0, "asymmetry": 0.26, "Vzz_axis": "at 83° to its shortest bond (to Sn)", "isotope": "67Zn", "quadrupole_coupling_size_MHz": 29.5, "highest_NQR_line_MHz": 8.75}, "Sn": {"Vzz_1e21_V_per_m2": 18.7, "asymmetry": 0.53}}}, "structure": {"cell": {"a": 12.63, "b": 5.093, "c": 8.254, "beta": 112.2}, "sites": [["Ba", "2a", 0, 0, 0], ["Ba", "4i", 0.1758, 0, 0.6372], ["Zn", "4i", 0.3007, 0, 0.0694], ["Sn", "4i", 0.4786, 0, 0.6679]], "relaxed_in": "r²SCAN", "starting_structure": "a calculated one from the Alexandria database"}, "ground_state": {"method": "r²SCAN", "program": "dft", "energy_above_hull_meV_per_atom": 90, "magnetic_order": "none"}, "notes_on_the_results": {"notes": ["At Ba1, Ba2 and Sn, a coarser mesh of k-points may change the gradient by up to a quarter, or by 0.04 × 10²¹ V/m² where it is small."]}, "run_times": {"this_property": ["r²SCAN single point with electric field gradients, 2 runs (7 atoms): 16 s (800 k-points) and 26 s (1,728 k-points) on 16 vCPUs (AMD EPYC)."]}}